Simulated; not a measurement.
{"film": "amorphous In–Sc oxide (In:Sc = 5:1)", "defect": "one added H", "series": "Added H atoms in amorphous In–Sc oxide (In:Sc = 5:1), from site to site", "method": "Plane-wave PAW DFT in our DFT code, at the one k-point (¼, ¼, ¼) and at the film's own fixed lattice. r²SCAN found the structures, with the middle of a smooth cutoff at 330 eV in the searches and then at 540 eV. HSE06, DD-PBE0 and HISS are single points at those structures, at 510 eV. DD-PBE0 has 1/ε∞ = 0.246 of exact exchange, by the film's calculated ε∞, and HISS is a double range-separated hybrid. An even number of electrons was relaxed without spin, and then tested for a lower magnetic state in r²SCAN, but in the hybrids only at saddles with a narrow gap. \"HSE06, relaxed\" is no single point, but has each structure converged again in HSE06. At each charge DFT relaxed starting structures about the site, and for a full shell that stayed there a learned potential proposed more. The lowest form at the site was taken, which needn't be the lowest in the cell. Where hops were searched, it then settled, step by step, into any lower minimum that it reaches with its electrons kept, either over less than 0.2 eV or, if that minimum is no hop away, by a way no higher than its lowest hop. Values are for the settled form unless they say otherwise. H was searched throughout one sphere, of radius 3.5 Å about an O, so its forms lie at different places. At +1 it's a hydroxyl. At −1 it was searched as H⁻ on metal, and separately as a hydroxyl beside two electrons that metals trap within 4.2 Å of the H, and a level takes the lower of those in each method unless it says otherwise. That second search mostly began by drawing two metals together as the O between them made way, or by making room for a lone pair on any Sn, Sb or Ge. It had no learned potential, hops or settling, so how fast its form arises is unknown, and charge 0 wasn't started from it. A formation energy has the Fermi level at the conduction edge, counts O from ½O₂ and H from ½H₂ at rest, and has Kumagai and Oba's correction for a charge's images. A level (q/q′) is the Fermi level at which those charges tie. Levels are counted from the same method's conduction edge in the perfect cell, with its atoms at rest, so a negative one is in the gap and a positive one in the band. That edge is at Γ, from a 2×2×2 mesh. Electrons that spread over more than a quarter of the atoms are the band's, and give no value. Atoms' shares and charges, lengths and harmonic wavenumbers are r²SCAN's. A free energy adds the ideal gas and three modes for each atom that comes or goes, and no other change in the film's vibrations or edges. To see whether the glass itself had relaxed, each full shell's form was undone, with any missing O put back in the best of up to 25 holes. A form one hop away wasn't, and may include such a gain. It's the end of one of the lowest few hops, and others may end lower. A metal counts as bonded to O and to H within 2.65 and 2.45 Å for In and 2.7 and 2.5 Å for Sc. A bond to O is broken or made if it passes that by 0.15 Å on both sides. Coordinates are in Å from the O, the vacant site, the H or the middle of two H.", "film's_making": "The film is modelled by 6 cubic and periodic cells of 150 atoms, with no surface and no hydrogen of their own. They're fully oxidised (In at +3, Sc at +3), so no cation dopes them, and they have no carriers. A learned potential cooled each from a melt, at 30 K/ps from 1,900 to 700 K, at no pressure. Its cations began mixed at random, and cells so small can't show whether they would separate. 2 more of this film's cells were dropped for beginning to crystallise. r²SCAN relaxed the cells to zero pressure, though a cube keeps a shear stress, mostly of 1 to 2 GPa, and aged them: it put a vacancy (neutral, and +2) or a proton at each O, or a hydride beside each metal atom, relaxed, undid that and relaxed again, and kept forms that were over 0.04 eV lower with no O–O or metal–metal bond. A wider search can still find lower ones. A sputtered or ALD film isn't made so, and its structure may differ.", "known_errors": "A random sample of defects was repeated, across some tens of amorphous oxides of In or Sn with various other cations. At the same structures, 34 r²SCAN levels differed in VASP by 0.03 eV, and 70 formation energies by 0.05 (root mean squares; 2 and 4% of the gap). From each method's conduction edge, 136 levels lay on average 0.53 eV higher in r²SCAN than in the RPA with G₀W₀'s edge, and 0.38 higher in HSE06 (20 and 14% of G₀W₀'s gap). DD-PBE0's and HISS's differed from the RPA's by 2 and 4% of it (root mean squares), though their gaps are 19 and 23% wider. None of those was a one-electron level, or that of a hydroxyl's own search. At 16 sites in ten oxides with other cations than In, Ga and Zn, about 50% more starts were added to r²SCAN's search for a hydroxyl at −1. Fourteen kept their energy within 0.05 eV. One came out 0.09 eV higher, and one 0.74 lower, which lowers its level by about a third of r²SCAN's gap. The following tests are of the same methods in amorphous In–Ga–Zn oxides. At 34 sites r²SCAN's search was repeated with twice the effort and another seed. Of their 60 forms, 49 kept their energy within 0.05 eV. Seven came out lower, by up to 0.4 eV (about 30% of r²SCAN's gap), and four higher, by up to 0.75. Forms in five compositions were relaxed again in cells eight times as large, in r²SCAN at the lower cutoff and with no new search. Some bare vacancies then gave their electrons to the band, and fell by 0.4 to 1.5 eV (30% of r²SCAN's gap or more), so the small cell can hold forms that a film wouldn't. They were all three neutral ones whose filled level lay within 0.3 eV of the conduction edge, three of 13 from there to 0.7, and seven of nine at +1 within 0.6, but none of 13 deeper forms. With electrons kept at the defect, 39 levels moved by 0.05 eV (root mean square; 4% of that gap), and 81 formation energies by 0.06, but 20 others, in which more than five atoms move over 0.5 Å, by 0.18 (15%). Those tests were made before the hydroxyl was searched at −1. With about twice the starts its energy stayed within 0.05 eV at 17 of 24 sites, fell at six, by up to 0.3 eV (about 25% of r²SCAN's gap), and rose at one, by 0.4. A site then also starts from the whole cell's other minima, which lowered about one in eight, by a median of 0.3 eV and up to 1.2. Others may be missed by as much. In cells eight times as large, 20 forms with two electrons trapped beside one H were relaxed again too. Five of the nine whose filled level lay over r²SCAN's conduction edge or within 0.3 eV of it gave them to the band, but none of 11 deeper ones. With their electrons kept, their levels moved by 0.05 eV (root mean square; 3% of r²SCAN's gap). With the hydroxyl, 13 r²SCAN levels differed in VASP by 0.02 eV (2% of the gap), and 11 lay on average 0.57 eV over the RPA's, HSE06's 0.36 over, DD-PBE0's 0.04 under and HISS's 0.06 over (19, 12, 1 and 2% of G₀W₀'s gap). The correction for images puts its whole charge at the H, which by a model of two point charges lowers its level by about 0.02 eV.", "lab_check": "Nothing that this method gives for defects in this film has been checked against measurements. Against six measured amorphous oxides with Sn or Mg, HSE06's gaps were on average 31% too narrow, and HISS's and DD-PBE0's 12 and 15% off (root mean squares). What follows is of the same method in oxides of In, Ga and Zn alone. We found no measured thermodynamic level or formation energy of this defect in an amorphous film, so those and their trends with composition are unchecked. r²SCAN and HSE06 make H a shallow donor in crystalline ZnO, In₂O₃ and β-Ga₂O₃, as H or muonium is observed to be, while DD-PBE0 and HISS put its (+1/−1) level 0.3 eV under β-Ga₂O₃'s conduction edge. In dense amorphous InGaZnO₄ each method makes the lowest H⁺ stabler than the lowest H⁻ up to the conduction edge, in all eight cells, and in HSE06 no neutral atom was stable at any of 58 sites, as measured carriers and muons imply. A hydroxyl beside two trapped electrons, which was searched after that check, is stabler than the cell's lowest H⁺ at the edge in one of them in DD-PBE0 and HISS, and in none in r²SCAN or HSE06. With no bar set, H⁻'s filled level there (at the 50 or so sites where it stood out from the valence band) was on average 27% shallower in HSE06 than a measured state that grows with H but may be OH's, and 3 to 6% deeper in HISS and DD-PBE0. Five of hydrogen's harmonic wavenumbers in crystalline ZnO and In₂O₃ were 5.3% from measured ones in r²SCAN (root mean square, with the stretches' anharmonicity taken out), which just misses our bar of 5%. HSE06's gap of amorphous InGaZnO₄ is 21% under measured ones, and DD-PBE0's and HISS's are 8 to 9% over.", "cell": {"atoms": "In50 Sc10 O90", "side_Å": 12.54, "film's_density_g/cm³": 6.45}, "site": "cell 3, site 87, an O that was chosen at random, apart from its cell's others", "cell's_gap_eV": {"r²SCAN": 1.25, "HSE06": 2.21, "DD-PBE0": 2.87, "HISS": 3.13, "HSE06, relaxed": 2.26}, "calculated_static_permittivity_in_the_correction": 18.0, "charges": [{"charge": "+1", "starting_structures": "55, of which 11 went to another place or bonding", "hydrogen_is": "a hydroxyl", "hydrogen": [{"nearest_O_Å": 1.014, "next_O_Å": 1.56, "between_those_O_Å": 2.57, "nearest_O's_metals": "In at 2.17 Å (6 O), In at 2.18 Å (5 O), In at 2.43 Å (6 O)", "Bader_charge_e": 0.62}], "from_the_chosen_site_Å": 2.88, "film's_change": {"furthest_move": "O by 0.73 Å", "move_over_0.5_Å": "1 O", "bonds_broken": "1 Sc–O", "bonds_made": "1 In–O"}, "atoms_within_3.5_Å_xyz": "H 0.00 0.00 0.00; O -0.84 -0.47 0.30; O 1.23 0.73 -0.64; In -2.15 -0.15 -1.40; O 1.27 -2.02 1.17; In 2.60 -0.55 0.30; In -1.91 0.59 1.88; O -0.56 -0.71 -2.76; In -0.54 -2.87 0.07; In 1.30 2.62 0.48; In 1.01 0.72 -2.76; O -3.03 1.10 0.07; O -0.45 0.07 3.29; O -0.51 3.41 -0.32; O 2.81 1.34 1.52", "H's_wavenumbers_cm⁻¹": [2747, 1150, 1109], "formation_energy_eV": {"r²SCAN": -0.81, "HSE06": -0.72, "DD-PBE0": -0.42, "HISS": -0.42, "HSE06, relaxed": -0.68}, "of_which_the_images'_correction_in_r²SCAN_eV": 0.07, "to_add_for_a_free_energy_eV": {"for its H, against 0.05 bar of H₂": {"100 °C": 0.43, "250 °C": 0.56}}}, {"charge": "0", "searched_without": "any start from the hydroxyl beside trapped electrons, which with one electron may be a form too, and the lowest", "starting_structures": "2, of which 2 gave electrons to the conduction band", "no_form": "r²SCAN found none here, and the hybrids weren't tried."}, {"charge": "−1", "searched_as": "H⁻ on metal", "starting_structures": "45, of which 12 went to another place or bonding and 12 gave electrons to the conduction band", "hydrogen_is": "H on metal", "hydrogen": [{"nearest_O_Å": 2.452, "its_metals": "In at 1.88 Å (5 O), In at 1.96 Å (5 O)", "Bader_charge_e": -0.46}], "from_the_chosen_site_Å": 2.92, "film's_change": {"furthest_move": "O by 1.39 Å", "move_over_0.5_Å": "2 O and 1 In", "bonds_broken": "2 In–O", "bonds_made": "1 In–O"}, "atoms_within_3.5_Å_xyz": "H 0.00 0.00 0.00; In -0.15 1.48 -1.14; In 0.84 -1.76 0.10; O -1.02 -2.08 -0.80; O 1.24 2.10 0.47; O 0.35 -1.73 2.24; In -0.24 2.09 1.95; O -1.55 2.47 0.15; O 1.19 0.70 -2.64; O 2.62 -0.77 1.28; O -1.58 0.61 -2.84; O 1.80 -2.27 -1.78; In -2.99 -1.68 -0.04", "H's_wavenumbers_cm⁻¹": [1507, 728, 592], "highest_filled_Kohn–Sham_level_with_over_8%_on_H,_where_near_or_over_the_valence_edge_eV": {"r²SCAN": -1.26, "HSE06": -2.06, "DD-PBE0": -2.72, "HISS": -2.87, "HSE06, relaxed": -2.05}, "formation_energy_eV": {"r²SCAN": 1.6, "HSE06": 1.54, "DD-PBE0": 1.24, "HISS": 1.23, "HSE06, relaxed": 1.51}, "of_which_the_images'_correction_in_r²SCAN_eV": 0.07, "to_add_for_a_free_energy_eV": {"for its H, against 0.05 bar of H₂": {"100 °C": 0.29}}}, {"charge": "−1", "searched_as": "a hydroxyl beside two trapped electrons", "starting_structures": "87, of which 47 gave electrons to the conduction band, 10 trapped their charge elsewhere in the film and 7 went to another place or bonding", "hydrogen_is": "a hydroxyl", "hydrogen": [{"nearest_O_Å": 0.98, "next_O_Å": 1.77, "between_those_O_Å": 2.55, "nearest_O's_metals": "In at 2.15 Å (5 O), In at 2.27 Å (7 O)", "Bader_charge_e": 0.58}], "trapped_electrons": {"of_the_highest_filled_level": "In with 3 O has 20% (and gains 0.69 e), In with 4 O has 12% (and gains 0.40 e)", "closest_of_those_metals": "In–In at 2.86 Å, against 3.25 in the perfect film"}, "from_the_chosen_site_Å": 3.44, "film's_change": {"furthest_move": "O by 2.23 Å", "move_over_0.5_Å": "5 O and 1 In", "bonds_broken": "6 In–O", "bonds_made": "3 In–O and 1 Sc–O"}, "atoms_within_3.5_Å_xyz": "H 0.00 0.00 0.00; O 0.15 0.68 0.69; O -1.37 -1.04 -0.40; In -1.94 0.44 1.11; O 1.22 -2.10 0.70; O 1.94 0.73 -1.46; In 2.49 -0.64 -0.04; In 1.26 2.54 0.00; In -1.98 -0.06 -2.09; In -0.62 -3.06 -0.49; O -3.00 1.14 -0.67; In 0.38 -1.87 2.69; O 2.93 1.42 0.96; O -0.38 -0.71 -3.38; O -0.51 3.33 -0.90", "H's_wavenumbers_cm⁻¹": [3410, 1132, 808], "trapped_electrons'_Kohn–Sham_level_eV": {"r²SCAN": -0.71, "HSE06": -1.26, "DD-PBE0": -1.9, "HISS": -1.78, "HSE06, relaxed": -1.29}, "formation_energy_eV": {"r²SCAN": 1.08, "HSE06": 0.85, "DD-PBE0": 0.55, "HISS": 0.55, "HSE06, relaxed": 0.82}, "of_which_the_images'_correction_in_r²SCAN_eV": 0.04, "relaxed_at_+1,_in_r²SCAN_at_the_lower_cutoff": {"over_the_form_given_at_+1_eV": 0.36, "film's_furthest_atom_from_its_first_place_Å": 0.51}}], "level_(+1/−1)_from_the_conduction_edge_eV": {"r²SCAN": 0.95, "HSE06": 0.78, "DD-PBE0": 0.49, "HISS": 0.48, "HSE06, relaxed": 0.75}, "that_level_with_each_form_at_−1_eV": {"searched as H⁻ on metal": {"r²SCAN": 1.2, "HSE06": 1.13, "DD-PBE0": 0.83, "HISS": 0.82, "HSE06, relaxed": 1.1}, "searched as a hydroxyl beside two trapped electrons": {"r²SCAN": 0.95, "HSE06": 0.78, "DD-PBE0": 0.49, "HISS": 0.48, "HSE06, relaxed": 0.75}}, "stable_charge_at_the_conduction_edge,_before_any_hop": {"r²SCAN": "+1", "HSE06": "+1", "DD-PBE0": "+1", "HISS": "+1", "HSE06, relaxed": "+1"}, "those_methods_agree_on_it": true, "notes": ["In the second form at −1, a start whose charge was trapped further off, and so doesn't count as this defect's, lay 0.8 eV lower in the search."], "note_on_the_runs": "A run of rough relaxations has up to four, with the time of all and the steps of the longest.", "run_times": ["rough r²SCAN relaxations of a search, in our DFT code, 57 runs (150 to 151 atoms): 79 to 2,209 s each on 4 vCPUs (AMD EPYC, Intel Xeon).", "relaxations with a learned potential, and not DFT, 2 runs (151 atoms): 4 to 6 s each on one shared H100.", "r²SCAN relaxation and single point, in our DFT code, 4 runs (150 to 151 atoms): 187 to 319 s each on 8 vCPUs (AMD EPYC, Intel Xeon).", "single points in HSE06, DD-PBE0, HISS, with the search for lower states, in our DFT code, 3 runs (151 atoms): 43 to 49 s each on one H100.", "HSE06 relaxation and single point, in our DFT code, 3 runs (151 atoms): 21 to 25 s each on one H100.", "r²SCAN force constants by finite differences, in our DFT code, 3 runs (151 atoms): 154 to 343 s each on 8 vCPUs (AMD EPYC).", "the molecule H₂ in each method, in our DFT code (2 atoms): 141 s on 8 vCPUs (AMD EPYC).", "single points in HSE06, DD-PBE0, HISS, with the search for lower states, in our DFT code (150 atoms): 983 s on 16 vCPUs (Intel Xeon 6975P-C).", "HSE06 relaxation and single point, in our DFT code (150 atoms): 537 s on 16 vCPUs (Intel Xeon 6975P-C).", "single points in r²SCAN, HSE06, DD-PBE0, HISS, with the search for lower states, in our DFT code (150 atoms): 2,022 s on 32 vCPUs (AMD EPYC).", "single points in HSE06, with the search for lower states, in our DFT code (150 atoms): 663 s on 32 vCPUs (AMD EPYC)."]}